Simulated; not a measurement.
{"subject": "Diffusion of one Co adatom on Mg(0001)", "series": ["Adatoms on Mg(0001), in which the adatom changes", "Co adatoms on metals' close-packed faces, in which the substrate's metal changes"], "substrate": "The cell has Mg₆₄ and one adatom, in 12.71 × 12.71 Å at 60°, and is 23.2 Å high. It was cut from the hcp crystal (a = 3.177 Å in r²SCAN+rVV10, and r²SCAN+rVV10's c/a of 1.618), with close-packed rows along x, and its lowest 32 atoms are held. The clean slab was relaxed in each semilocal method, also from one random shake, which found nothing lower by over 0.02 eV. No other reconstruction was tried, whatever the real face does.", "method": {"r²SCAN+rVV10": "Plane-wave PAW in the DFT code, with a cutoff of 510 eV (the middle of a smooth one), 3 × 3 k-points centred on Γ, Gaussian smearing of 0.15 eV extrapolated to zero, and a dipole correction. Spin is collinear, with a free moment. Each site and saddle is converged to 0.03 eV/Å on DFT's own forces, and each saddle's DFT curvature along its path is negative or nearly zero, unless a doubt says otherwise. Forces had an SCF tolerance of 1e-6 eV an atom, which is looser than the default. Each energy had the default, and the program's search for lower electronic states.", "PBEsol": "Converged in the same way at its own lattice constant (-0.0%), with a cutoff of 420 eV. It had a search of its own, from r²SCAN+rVV10's paths.", "RPBE": "Converged in the same way at its own lattice constant (+1.7%), with a cutoff of 420 eV. It had a search of its own, from r²SCAN+rVV10's paths.", "search": "The learned potential PET-OMat-S v1.0.0, corrected to this case's 52 r²SCAN+rVV10 points, proposed the structures. From 6 unlike places it found 2 sites and traced 2 paths between sites, and 4 exchanges with one surface atom, of which DFT followed the lowest if it came within about 0.6 eV of the hops. Every energy here is DFT's, but which sites a saddle joins, and the stability of each point in other directions, rest on that corrected potential.", "left_out": "The energies have no zero-point or thermal part, and no spin–orbit coupling. The cell is neutral, and the surface has no defects but those named."}, "known_errors": ["Against 87 measured barriers on flat faces, mostly of metals, r²SCAN+rVV10's median error is 26% (0.08 eV), more often too high than too low, which misses our mark of 20%. Between cases that share an adatom or a substrate and differ by over 0.1 eV, it has the right order in 169 of 186 pairs, with a mean error of 47% of the mean difference. The measurements have errors too, and those of different laboratories sometimes differ severalfold. On the 67 that all three have, the median errors are 25% in r²SCAN+rVV10, 26% in PBEsol and 19% in RPBE.", "Against 26 measured adsorption energies of metal atoms, nearly all on metals, r²SCAN+rVV10's median error is 26% (0.53 eV; always guessing the measured median gives 15%), and it binds too strongly in 21. That misses our mark of 10%.", "A harder search from other starts, begun on another potential, was made for 24 random cases of this sort. It changed none of 31 barriers by over 0.03 eV, and 2 more had a value in only one of the searches. Rearranged structures are only met by chance, and it met one over 0.1 eV below the usual search's lowest in 1 of those cases. In one its lowest site was 1.6 eV (20%) higher.", "In 15 random cases on flat metals, two more layers with a finer k-mesh and more vacuum changed barriers by a mean of 0.01 eV (2% of their mean size) and at most 0.03 eV, and adsorption energies by a mean of 0.04 eV (1% or less of their mean size) and at most 0.14 eV. In 1 case the larger cell gave no barrier. In one more the two cells' lowest sites were unlike structures, 2.8 eV apart.", "In 11 random cases on flat metals, a wider cell changed barriers by a mean of 0.01 eV (3% of their mean size) and at most 0.07 eV, and adsorption energies by a mean of 0.04 eV (1% of their mean size) and at most 0.11 eV. In one more the two cells' lowest sites were unlike structures, 1.1 eV apart."], "meanings": "An adsorption energy is from the clean slab and the free atom, and is negative where the atom binds. A barrier for hopping is the highest saddle on the lowest route that was found from the adatom's lowest site to a copy of it, less that site's energy. A structure counts as rearranged, and not as a site, if an atom of the slab has left its place, or if the adatom lies over 2 Å below where it would touch the slab from above (by covalent radii). In an exchange the adatom takes a surface atom's place, and that atom becomes the adatom. Its barrier also counts from the lowest site.", "doubts": ["Some of these results are doubtful; see the notes after them."], "energies_eV": {"barrier for hopping, in the easiest direction": {"r²SCAN+rVV10": 0.053, "PBEsol": 0.091, "RPBE": 0.041}, "barrier for exchange with a surface atom": {"r²SCAN+rVV10": 0.664, "PBEsol": 0.191, "RPBE": 0.406}, "adsorption energy": {"r²SCAN+rVV10": -2.533, "PBEsol": -2.951, "RPBE": -2.143}, "energy after an exchange, from the adatom's lowest site": {"r²SCAN+rVV10": -0.981}}, "agreement_between_methods": ["The barrier for hopping spans 0.050 eV among these 3 methods, or 81% of their mean size.", "The adsorption energy spans 0.808 eV among these 3 methods, or 32% of their mean size.", "Of the easiest hop and exchange, the easiest hop is lower in r²SCAN+rVV10, PBEsol and RPBE.", "They agree on the sign of each energy that more than one of them gives."], "rates_per_second": {"about": "At 25, 100, 250 and 400 °C, for crossing one copy of that saddle from the site that its barrier counts from, by transition-state theory with no tunnelling or recrossing. Every method takes r²SCAN+rVV10's prefactors, which treat the adatom alone, on a held slab, as a quantum harmonic oscillator. The prefactors haven't been checked against measurements, and an error of 0.1 eV in a barrier changes a rate 49-fold at 25 °C and 5.6-fold at 400 °C.", "hopping, in the easiest direction": {"prefactor": "2.3e12, 2.3e12, 2.3e12, 2.3e12 (from vibrations of 2.7, 2.7 and 4.2 THz at the site, and 3.3 and 4.2 THz across the saddle)", "note": "The barrier is under 3 kT from 25 °C in r²SCAN+rVV10 and RPBE, and from 100 °C in PBEsol. The motion is then no longer by separate hops, and the rate is only a scale.", "r²SCAN+rVV10": "2.9e11, 4.4e11, 7.1e11, 9.2e11", "PBEsol": "6.7e10, 1.4e11, 3.1e11, 4.8e11", "RPBE": "4.7e11, 6.4e11, 9.3e11, 1.1e12", "fastest_over_slowest": "7, 4.7, 3, 2.4"}, "exchange with a surface atom": {"prefactor": "2.3e12, 2.3e12, 2.3e12, 2.3e12 (assumed to be that for hopping in the easiest direction, so these rates may be tenfold off or more)", "r²SCAN+rVV10": "1.4e1, 2.5e3, 9.2e5, 2.5e7", "PBEsol": "1.4e9, 6.1e9, 3.3e10, 8.5e10", "RPBE": "3.2e5, 7.6e6, 2.8e8, 2.1e9", "fastest_over_slowest": "9.9e7, 2.4e6, 3.6e4, 3.5e3"}}, "routes_in_r²SCAN+rVV10": {"barrier for hopping, in the easiest direction": "Routes of this height span the whole plane. On the corrected potential one of them has 2 moves, of 1.8 and 1.8 Å, and advances by (-3.2, 0.0) Å.", "barrier for exchange with a surface atom": "On the corrected potential the Mg atom that is pushed out ends 1.8 Å from where the adatom was."}, "sites_and_saddles_in_r²SCAN+rVV10": {"lowest site": {"place": "an fcc hollow (above no atom of the second layer)", "nearest_neighbours_A": "3 Mg at 2.59", "height_over_the_clean_slab's_outermost_atom_A": 1.65, "most_displaced_atom_of_the_slab": "Mg, by 0.13 Å", "adatom's_Hirshfeld_moment_muB": 2.04, "cell's_moment_muB": 1.77, "change_in_the_work_function_eV": -0.11, "atoms_around_the_adatom_A": "Co 0.00 0.00 0.00; Mg 1.64 0.95 -1.77; Mg -0.01 -1.90 -1.77; Mg -1.65 0.95 -1.76; Mg 3.15 -1.82 -1.61; Mg 0.00 3.65 -1.61; Mg -3.16 -1.82 -1.61"}, "saddle of the hop": {"energy_over_the_lowest_site_eV": 0.053, "place": "0.5 Å from a bridge", "nearest_neighbours_A": "2 Mg at 2.56, 1 Mg at 2.74", "height_over_the_clean_slab's_outermost_atom_A": 1.62, "most_displaced_atom_of_the_slab": "Mg, by 0.24 Å", "adatom's_Hirshfeld_moment_muB": 2.04, "cell's_moment_muB": 1.89, "change_in_the_work_function_eV": -0.1, "adatom's_rough_share_of_the_motion_along_the_path": 0.72, "atoms_around_the_adatom_A": "Co 0.00 0.00 0.00; Mg -1.74 -0.48 -1.81; Mg 1.74 -0.48 -1.81; Mg 0.00 2.25 -1.56; Mg 0.00 -3.07 -1.50; Mg -3.19 2.29 -1.61; Mg 3.19 2.29 -1.61"}, "saddle of the exchange": {"energy_over_the_lowest_site_eV": 0.664, "nearest_neighbours_A": "2 Mg at 2.35, 1 Mg at 2.56", "height_over_the_clean_slab's_outermost_atom_A": 0.29, "most_displaced_atom_of_the_slab": "Mg, by 0.74 Å", "adatom's_Hirshfeld_moment_muB": 1.85, "cell's_moment_muB": 1.74, "change_in_the_work_function_eV": 0.04, "adatom's_rough_share_of_the_motion_along_the_path": 0.83, "atoms_around_the_adatom_A": "Co 0.00 0.00 0.00; Mg 0.77 -2.15 -0.55; Mg -1.49 1.76 -0.48; Mg 2.18 1.31 -0.26; Mg -2.47 -1.39 -0.16; Mg -1.07 -0.59 -2.78; Mg 2.04 -0.59 -2.88; Mg 0.47 2.12 -2.87; Mg 3.71 -1.51 -0.23; Mg 0.51 4.03 -0.24"}, "end of the exchange": {"energy_over_the_lowest_site_eV": -0.981, "nearest_neighbours_A": "1 Mg at 2.41, 2 Mg at 2.69, 1 Mg at 2.70", "height_over_the_clean_slab's_outermost_atom_A": -0.72, "most_displaced_atom_of_the_slab": "Mg, by 1.69 Å, with its neighbours 1 Co at 2.41 Å", "place": "in the place of the atom that it pushed out", "adatom's_Hirshfeld_moment_muB": 1.67, "cell's_moment_muB": 1.66, "change_in_the_work_function_eV": -0.29, "atoms_around_the_adatom_A": "Co 0.00 0.00 0.00; Mg 0.03 0.05 2.41; Mg 0.01 -1.82 -1.98; Mg -1.58 0.93 -1.97; Mg 1.59 0.93 -1.97; Mg -1.50 -2.59 0.68; Mg 1.52 -2.59 0.68; Mg -3.01 0.01 0.68; Mg -1.50 2.63 0.68; Mg 3.03 0.01 0.68; Mg 1.52 2.63 0.68; Mg -3.16 -1.82 -1.93; Mg 3.18 -1.82 -1.93; Mg 0.01 3.68 -1.94"}, "other site 1": {"energy_over_the_lowest_site_eV": 0.044, "place": "an hcp hollow (above an atom of the second layer)", "nearest_neighbours_A": "3 Mg at 2.60", "height_over_the_clean_slab's_outermost_atom_A": 1.67, "most_displaced_atom_of_the_slab": "Mg, by 0.13 Å", "adatom's_Hirshfeld_moment_muB": 2.04, "cell's_moment_muB": 1.88, "change_in_the_work_function_eV": -0.11, "atoms_around_the_adatom_A": "Co 0.00 0.00 0.00; Mg -1.66 -0.96 -1.77; Mg 0.00 1.91 -1.77; Mg 1.66 -0.96 -1.76; Mg -3.15 1.82 -1.63; Mg 3.15 1.82 -1.63; Mg 0.00 -3.64 -1.63"}}, "in_the_other_searches": {"PBEsol": {"lowest site": {"place": "a bridge", "nearest_neighbours_A": "2 Mg at 2.44, 1 Mg at 2.75, 1 Mg at 2.77", "size_of_the_adatom's_moment_muB": 1.55}, "saddle of the easiest hop": {"place": "an hcp hollow (above an atom of the second layer)", "nearest_neighbours_A": "2 Mg at 2.49, 1 Mg at 2.52", "size_of_the_adatom's_moment_muB": 1.63}}, "RPBE": {"lowest site": {"place": "an fcc hollow (above no atom of the second layer)", "nearest_neighbours_A": "3 Mg at 2.62", "size_of_the_adatom's_moment_muB": 1.91}, "saddle of the easiest hop": {"place": "0.4 Å from a bridge", "nearest_neighbours_A": "2 Mg at 2.57, 1 Mg at 2.75", "size_of_the_adatom's_moment_muB": 1.87}}}, "clean_surface": {"work_function_eV": {"r²SCAN+rVV10": 3.96, "PBEsol": 3.86, "RPBE": 3.73}}, "free_atom": {"moment_muB": {"r²SCAN+rVV10": 3.0, "PBEsol": 3.0, "RPBE": 3.0}}, "notes_on_the_results": {"doubts": ["The search in r²SCAN+rVV10 ended with a site or path that DFT hadn't converged and that might change a barrier.", "In r²SCAN+rVV10 the routes are those of an earlier round of the search. The last round's corrected potential lost one of them, or put its site or top at a point that DFT hadn't converged, within 0.1 eV.", "The search met a structure in which the atom has gone beneath the surface, or displaced or reacted with its atoms, and which is 1.68 eV lower in PBEsol and 1.13 eV lower in RPBE. So any barriers are those of a metastable adatom, and the barrier to that structure, which wasn't calculated, may be lower."]}, "run_times": ["r²SCAN+rVV10 relaxation of a bulk metal in the DFT code (2 atoms): 15 s on 8 vCPUs (AMD EPYC).", "r²SCAN+rVV10 relaxation of a clean slab (64 atoms): 142 s on 16 vCPUs (AMD EPYC).", "search for sites and paths on the learned potential PET-OMat-S v1.0.0 (65 atoms): 251 s on 8 vCPUs (AMD EPYC).", "r²SCAN+rVV10 single points that steer the search in the DFT code, 8 runs (65 atoms): 142 to 417 s each on 16 vCPUs (AMD EPYC, AMD EPYC 9755, Intel Xeon).", "search for sites and paths on the learned potential PET-OMat-S v1.0.0, corrected to the DFT points so far, 16 runs (65 atoms): 63 to 327 s each on 8 vCPUs (AMD EPYC, Intel Xeon).", "r²SCAN+rVV10 points that settle a minimum, and its search for lower states, in the DFT code, 3 runs (65 atoms): 329 to 994 s each on 16 vCPUs (AMD EPYC, Intel Xeon).", "r²SCAN+rVV10 points that settle a saddle, and its search for lower states, in the DFT code, 8 runs (65 atoms): 488 to 2,316 s each on 16 vCPUs (AMD EPYC, Intel Xeon).", "r²SCAN+rVV10 single point of a clean slab, with the search for lower states, in the DFT code (64 atoms): 244 s on 16 vCPUs (AMD EPYC).", "r²SCAN+rVV10 states of a free atom in the DFT code (1 atoms): 152 s on 8 vCPUs (AMD EPYC).", "r²SCAN+rVV10 single points for the adatom's vibrations in the DFT code, 2 runs (65 atoms): 464 to 1,525 s each on 16 vCPUs (AMD EPYC, Intel Xeon).", "PBEsol relaxation of a bulk metal in the DFT code (2 atoms): 7 s on 8 vCPUs (AMD EPYC).", "PBEsol relaxation of a clean slab, 2 runs (64 atoms): 26 to 138 s each on 16 vCPUs (AMD EPYC, Intel Xeon).", "PBEsol single point of a clean slab, with the search for lower states, in the DFT code (64 atoms): 162 s on 16 vCPUs (Intel Xeon).", "PBEsol states of a free atom in the DFT code (1 atoms): 26 s on 8 vCPUs (AMD EPYC).", "PBEsol points that settle a minimum, and its search for lower states, in the DFT code, 2 runs (65 atoms): 336 to 639 s each on 16 vCPUs (Intel Xeon).", "PBEsol points that settle a saddle, and its search for lower states, in the DFT code, 2 runs (65 atoms): 393 to 634 s each on 16 vCPUs (AMD EPYC, Intel Xeon).", "PBEsol single points that steer the search in the DFT code, 3 runs (65 atoms): 13 to 22 s each on one H100.", "PBEsol points that settle a minimum, and its search for lower states, in the DFT code, 3 runs (65 atoms): 28 to 31 s each on one H100.", "PBEsol points that settle a saddle, and its search for lower states, in the DFT code (65 atoms): 31 s on one H100.", "RPBE relaxation of a bulk metal in the DFT code (2 atoms): 7 s on 8 vCPUs (AMD EPYC).", "RPBE relaxation of a clean slab, 2 runs (64 atoms): 17 to 274 s each on 16 vCPUs (AMD EPYC, Intel Xeon).", "RPBE single point of a clean slab, with the search for lower states, in the DFT code (64 atoms): 136 s on 16 vCPUs (AMD EPYC).", "RPBE states of a free atom in the DFT code (1 atoms): 30 s on 8 vCPUs (AMD EPYC).", "RPBE points that settle a minimum, and its search for lower states, in the DFT code, 2 runs (65 atoms): 380 to 412 s each on 16 vCPUs (Intel Xeon).", "RPBE points that settle a saddle, and its search for lower states, in the DFT code, 2 runs (65 atoms): 474 to 770 s each on 16 vCPUs (Intel Xeon).", "RPBE single points that steer the search in the DFT code, 3 runs (65 atoms): 15 to 21 s each on one H100.", "RPBE points that settle a minimum, and its search for lower states, in the DFT code, 4 runs (65 atoms): 23 to 36 s each on one H100.", "RPBE points that settle a saddle, and its search for lower states, in the DFT code (65 atoms): 40 s on one H100.", "r²SCAN+rVV10 points that settle a minimum, and its search for lower states, in the DFT code (65 atoms): 59 s on one H100."]}